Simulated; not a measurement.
{"formula": "CuRuTaO6", "space_group": "P4_2nm", "property": "band gap", "method": {"name": "HSE06, without phonons or spin–orbit coupling", "program": "dft", "known_error": "In our tests on 44 magnetic insulators of 3d metals, HSE06 missed the measured gap, mostly an edge of absorption, by 0.7 eV on average, and was usually too wide."}, "notes": ["Whether the gap is direct is judged in the zone of the magnetic cell, which is twice as large as the crystal's primitive cell and folds its bands.", "Spin–orbit coupling, which is left out, may change this gap.", "The remaining notes are on the crystal's structure and ground state.", "r²SCAN binds monovalent Cu in oxides too weakly against divalent Cu and the metal, by about 0.1 eV for each Cu atom in our test against measurement. So it makes Cu₂O unstable against CuO and Cu, though the real one is stable.", "The magnetic orders were compared without spin–orbit coupling, which is strong on Ru, and can change which is lowest.", "r²SCAN can choose the wrong magnetic order, or give one to a crystal that really has none."], "caution": "Some of these results are doubtful; see the notes after them.", "structure": {"cell": {"a": 4.665, "c": 8.996}, "sites": [["Cu", "2a", 0, 0, 0], ["Ru", "2a", 0, 0, 0.3338], ["Ta", "2a", 0, 0, 0.6675], ["O", "4c", 0.1909, 0.1909, 0.4984], ["O", "4c", 0.1968, 0.1968, 0.1704], ["O", "4c", 0.2045, 0.2045, 0.8273]], "relaxed_in": "r²SCAN", "starting_structure": "a calculated one from the Alexandria database"}, "values": {"band_gap_eV": 1.4, "gap_type": "indirect", "least_direct_gap_eV": 1.63, "band_gap_with_spin_orbit_eV": null}, "ground_state": {"method": "r²SCAN", "program": "dft", "energy_above_hull_meV_per_atom": 42, "band_gap_eV": 0.16, "band_gap_with_spin_orbit_eV": 0.13, "magnetic_order": "antiferromagnetic"}, "notes_on_the_results": {"notes": ["HSE06 can hold up moments and open a false gap in a compound of a 4d or 5d metal that is really a metal, as many ruthenates and molybdates are.", "HSE06 with spin–orbit coupling isn't set up here for magnets. The change that the coupling makes in r²SCAN would leave a gap of 1.37 eV, but what it does to this partly filled shell there needn't hold in HSE06.", "The remaining notes are on the crystal's structure and ground state.", "The ground state's band edges weren't searched for again with spin–orbit coupling, so its gap with that may be too wide."]}, "run_times": {"this_property": ["HSE06 single point with band energies (36 atoms, 32 k-points, bands at 8 k-points, spin-polarised): 99 s on 32 vCPUs (AMD EPYC)."]}}